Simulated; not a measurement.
{"formula": "LaAuSb2", "space_group": "P4/nmm", "property": "relaxed structure and ground state", "method": {"name": "r²SCAN0", "program": "dft", "in_general": "The crystal is relaxed with density functional theory in a plane-wave PAW code, using r²SCAN0, a hybrid of r²SCAN with a quarter of exact exchange, with spin. DFT starts from a learned potential's guess (PET-MAD or PET-OMat) where that lies near the starting structure, and from the starting structure too where the guess goes far. A few collinear magnetic orders are tried wherever a moment survives, and the relaxation keeps the starting symmetry unless such an order lowers it. All this is at 0 K, for perfectly ordered crystals, without zero-point energy, spin–orbit coupling, a Hubbard U or long-range dispersion forces. Here r²SCAN relaxes each crystal first and searches its magnetic orders. r²SCAN0 then relaxes it again on a coarser k-mesh, and its energy is corrected to the usual mesh by the change that r²SCAN shows between the two. In HSE06, where we tested it, that leaves an error of about 2 meV per atom in an insulator, and up to 20 in a metal. Where both functionals give a crystal no moments and a gap of over 0.15 eV, and r²SCAN shows that the coarser mesh displaces its structure, that is corrected in the same way."}, "notes": ["r²SCAN0 began from r²SCAN's result, and ran on a coarser k-mesh. Its energy is corrected to the usual mesh by the change that r²SCAN shows between the two, which in a metal leaves it uncertain by 5 to 20 meV per atom."], "values": {"volume_Å3_per_atom": 26.17, "density_g_per_cm3": 9.19, "formation_energy_eV_per_atom": -0.977, "band_gap_eV": 0.0, "magnetic_order": "none"}, "structure": {"origin_choice": 2, "cell": {"a": 4.409, "c": 10.773}, "sites": [["La", "2c", 0.25, 0.25, 0.2544], ["Au", "2a", 0.75, 0.25, 0], ["Sb", "2b", 0.75, 0.25, 0.5], ["Sb", "2c", 0.25, 0.25, 0.8334]], "relaxed_in": "r²SCAN0", "starting_structure": "a measured one from the Crystallography Open Database", "before_relaxation": {"space_group": "P4/nmm", "origin_choice": 2, "cell": {"a": 4.436, "c": 10.432}, "sites": [["La", "2c", 0.25, 0.25, 0.2468], ["Au", "2a", 0.75, 0.25, 0], ["Sb", "2b", 0.75, 0.25, 0.5], ["Sb", "2c", 0.25, 0.25, 0.8306]]}}, "measured": ["Measured at an unlisted temperature: a = 4.436 Å and c = 10.432 Å (Journal of Alloys and Compounds 245, 5, 1996; COD 1510213). The relaxed volume is 2.0% larger. In the measured cell, the relaxed fractional coordinates put every atom within 0.08 Å of its measured place."], "notes_on_the_results": {"notes": ["Relaxed LaAuSb₂: space group P4/nmm, 8 atoms in the primitive cell, 26.17 Å³ per atom, 9.19 g/cm³", "Neighbours: La has 8 Sb (4 at 3.26 and 4 at 3.44 Å) and 4 Au at 3.52 Å [distorted cuboctahedron]. Au has 4 Sb at 2.84 Å, 4 Au at 3.12 Å and 4 La at 3.52 Å. Sb1 has 4 Sb at 3.12 Å and 4 La at 3.44 Å. Sb2 has 4 Au at 2.84 Å and 4 La at 3.26 Å.", "Formation energy: −0.977 eV per atom, from double hcp La (space group P6_3/mmc), fcc Au (space group Fm-3m) and rhombohedral Sb (space group R-3m).", "Magnetism: no moments. No lower state with moments came from a search in r²SCAN.", "r²SCAN had relaxed the crystal to 26.51 Å³ per atom.", "Band gap (r²SCAN0): none, so it is a metal."]}, "run_times": {"this_calculation": ["r²SCAN single point, 7 runs (8 atoms): from 6 s (144 k-points, light settings) to 21 s (432 k-points) on 4 vCPUs, summing to 90 s.", "r²SCAN relaxation (8 atoms, 192 k-points, 6 steps): 27 s on 4 vCPUs (Intel Xeon).", "r²SCAN relaxation (8 atoms, 432 k-points, 4 steps): 7 s on 16 vCPUs (AMD EPYC).", "r²SCAN0 relaxation (8 atoms, 64 k-points, 5 steps): 2.1 min on 16 vCPUs (AMD EPYC).", "Together these used 44 vCPU-minutes."]}}